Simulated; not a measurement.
{"formula": "La2RhZn5", "space_group": "Cmcm", "property": "relaxed structure and formation energy", "method": {"name": "r²SCAN", "program": "dft", "known_error": "On alloys and other crystals with few anions or none in our tests, it missed measured formation enthalpies by 0.05 eV per atom and volumes by 1.5% on average. Its competing phases and elements may have used any of our builds. Put on one zero, their energies agreed within 0.13 meV per atom in nine of ten, but about one magnetic run in fifty ended in another state."}, "notes": ["A learned potential took the relaxation's first steps, and DFT finished it. No distortion of lower symmetry was looked for, except any that an order of spins or orbitals brings, so the crystal may be unstable against one.", "The hull is built from a list of measured and predicted phases of these elements, in the same method. Most of those were relaxed by a learned potential and then loosely by DFT, which in a few left the potential's cell as it was.", "In our tests the cohesive energies of 22 transition metals missed by 0.4 eV per atom on average, and a compound carries its elements' errors in proportion.", "The states at the Fermi level are averaged over about 0.1 eV.", "A label such as La1 counts that element's sites, in the structure's order.", "The formation energy is relative to double hcp La, fcc Rh and hcp Zn.", "Our list of phases has no other structure of this formula, so none was compared."], "structure": {"cell": {"a": 4.326, "b": 16.317, "c": 9.08}, "sites": [["La", "4a", 0, 0, 0], ["La", "4c", 0, 0.1885, 0.25], ["Rh", "4c", 0, 0.5587, 0.25], ["Zn", "4c", 0, 0.4025, 0.25], ["Zn", "8f", 0, 0.1891, 0.6123], ["Zn", "8f", 0, 0.3478, 0.5137]], "relaxed_in": "r²SCAN", "before_relaxation": {"source": "a calculated one from the Alexandria database", "space_group": "Cmcm", "cell": {"a": 4.349, "b": 16.403, "c": 9.201}, "sites": [["La", "4a", 0, 0, 0], ["La", "4c", 0, 0.1882, 0.25], ["Rh", "4c", 0, 0.56, 0.25], ["Zn", "4c", 0, 0.4031, 0.25], ["Zn", "8f", 0, 0.1896, 0.6117], ["Zn", "8f", 0, 0.3481, 0.515]]}}, "values": {"formation_energy_eV_per_atom": -0.437, "energy_above_hull_meV_per_atom": 67, "cohesive_energy_eV_per_atom": 3.02, "band_gap_eV": 0.0, "states_at_fermi_level_per_eV_per_atom": 0.61, "unenhanced_sommerfeld_coefficient_mJ_per_K2_per_mol_of_atoms": 1.44, "density_g_per_cm3": 7.33, "volume_Å3_per_atom": 20.03, "magnetic_order": "none", "dimensions_of_bonding": 3, "is_polar": false, "nearest_neighbours_Å": {"Zn–Zn": 2.5, "Rh–Zn": 2.55, "La–Rh": 3.03, "La–Zn": 3.1}, "neighbours": {"La1": "10 Zn (2 at 3.25, 4 at 3.30 and 4 at 3.52 Å), 4 Rh at 3.28 Å and 2 La at 3.82 Å", "La2": "2 Rh at 3.03 Å, 13 Zn at 3.10 to 3.53 Å and 2 La at 3.82 Å", "Rh": "3 Zn (1 at 2.55 and 2 at 2.63 Å) and 6 La (2 at 3.03 and 4 at 3.28 Å)", "Zn1": "1 Rh at 2.55 Å, 6 Zn (2 at 2.55 and 4 at 2.91 Å) and 5 La (1 at 3.49 and 4 at 3.52 Å)", "Zn2": "6 Zn at 2.50 to 2.91 Å and 4 La (2 at 3.20, 1 at 3.25 and 1 at 3.29 Å)", "Zn3": "4 Zn (2 at 2.52, 1 at 2.55 and 1 at 2.74 Å), 1 Rh at 2.63 Å and 4 La (2 at 3.10 and 2 at 3.30 Å)"}, "lowest_mixture_of_other_formulas": [{"formula": "LaRhZn2", "space_group": "Pnma", "share_of_atoms": 0.5, "formation_energy_eV_per_atom": -0.626, "structure_is_from": "our own calculations"}, {"formula": "LaZn4", "space_group": "Cmcm", "share_of_atoms": 0.312, "formation_energy_eV_per_atom": -0.372, "structure_is_from": "the Materials Project"}, {"formula": "LaZn2", "space_group": "Imma", "share_of_atoms": 0.188, "formation_energy_eV_per_atom": -0.4, "structure_is_from": "the Materials Project"}], "energy_above_that_mixture_meV_per_atom": 67}, "notes_on_the_results": {"notes": ["No lower state came from starting with parallel or opposed spins."]}, "run_times": {"relaxation_and_ground_state": ["The learned potential PET-MAD, first guess at the structure, which DFT may not use (16 atoms): 15 s on 4 vCPUs (AMD EPYC).", "r²SCAN single point, 3 runs (16 atoms): from 19 s (120 k-points, light settings) to 32 s (48 k-points, spin-polarised) on 4 vCPUs (Intel Xeon), summing to 76 s.", "r²SCAN single point, 9 runs: from 8 s (16 atoms, 120 k-points, spin-polarised, light settings) to 59 s (32 atoms, 72 k-points, spin-polarised, light settings) on 16 vCPUs, summing to 3.1 min.", "r²SCAN relaxation (16 atoms, 108 k-points, 6 steps): 19 s on 16 vCPUs (AMD EPYC).", "r²SCAN single point with band energies (16 atoms, 160 k-points, bands at 133 k-points): 29 s on 16 vCPUs (AMD EPYC).", "Together these used 68 vCPU-minutes."]}}